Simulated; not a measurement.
{"formula": "YZrRu2", "space_group": "P4/mmm", "property": "optical response and colour of a metal", "method": {"name": "r²SCAN", "program": "dft", "known_error": "In our tests on 21 metals, its reflectance near 633 nm missed the measured one by 4 percentage points in the median, but by 19 to 28 in copper, TiN and AuAl₂, and in an earlier test by 38 in VN."}, "notes": ["The spectrum is that of independent particles, without local fields or spin–orbit coupling. The free electrons' damping isn't calculated, but taken as 0.1 eV. The transitions between bands are smeared by 0.1 eV, and their lifetimes, which would smooth peaks and dips, are left out.", "A reflectance is a flat surface's at normal incidence, and the colour is that of its mirror reflection in daylight. They and ε are means over polarisations. The film is free-standing and has that mean ε, and the sunlight is AM1.5G. The sphere is far smaller than the wavelength, and a value for a range is a mean over photon energy. The dip is the lowest clear local minimum from 390 to 750 nm, and its place is only rough.", "The lowest plasmon is taken as the first energy at which ε₁ rises through zero with an ε₂ under 2, or under 5 if that zero is sharp. The strongest peak of energy loss can lie far higher. Over 8 eV ε₁ often grazes zero, so the plasmon can be many eV wide, and another zero could have counted. Its energy hasn't been tested against measurement."], "caution": "The crystal's structure or ground state is in some doubt; see the notes after the results.", "values": {"unscreened_plasma_energy_of_free_electrons_eV": 5.84, "least_unscreened_plasma_energy_over_polarisations_eV": 5.53, "polarisation_of_plasmon_and_onset": "none, as they are those of the mean ε", "lowest_plasmon_eV": 11.58, "interband_onset_eV": null, "reflectance_percent": {"450 nm": 41, "550 nm": 45, "633 nm": 52, "650 nm": 53}, "permittivity_at_633_nm": {"ε1": -0.18, "ε2": 18}, "dip_in_reflectance": {"wavelength_nm": 470, "reflectance_percent": 41}, "interband_ε2": {"0.5 eV": 21, "0.75 eV": 17, "1 eV": 9.3, "1.25 eV": 18, "1.5 eV": 23, "2 eV": 17, "3 eV": 16, "5 eV": 11}, "plasmonic_quality_−ε1/ε2_at_633_nm": 0.01, "colour_CIELAB": {"L*": 74, "a*": 4, "b*": 5, "C*": 7}, "sunlight_absorbed_by_an_opaque_piece_percent": 45, "daylight_through_a_10_nm_film_percent": 30, "width_of_hyperbolic_range_eV": 0.0, "absorption_of_a_small_sphere_in_water_um2_per_um3": {"400 to 700 nm": 13, "700 to 1350 nm": 6.6}, "mean_interband_ε2_from_800_to_2500_nm": 17}, "structure": {"cell": {"a": 3.308, "c": 6.724}, "sites": [["Y", "1a", 0, 0, 0], ["Zr", "1b", 0, 0, 0.5], ["Ru", "2h", 0.5, 0.5, 0.2697]], "relaxed_in": "r²SCAN", "starting_structure": "a calculated one from the Open Quantum Materials Database"}, "ground_state": {"method": "r²SCAN", "program": "dft", "energy_above_hull_meV_per_atom": 0, "magnetic_order": "none"}, "notes_on_the_results": {"notes": ["The free electrons' plasma energy is 5.84 eV (6.0 across c and 5.5 along c). The mean ε₁ first rises through zero at 1.14 eV, but with an ε₂ of 15 that is too damped to count as a plasmon. The lowest zero that is sharp, or has little loss, is the plasmon at 11.58 eV.", "Up to 8 eV, the mean ε₂ of the transitions between bands has local peaks of 23 at 1.5 eV and 22 at 4.1 eV. It is already over 1 at 0.3 eV, the lowest energy that is looked at, so no onset is given. A clear window, in which it stays under 1 just above the plasmon, is looked for only where the plasmon lies under 5 eV.", "At 633 nm, by axis, ε is 0.98 + 18i across c and −2.5 + 17i along c. Depending on the polarisation, it reflects 51% across c and 54% along c, a contrast of 2 points by the unrounded values.", "Between 0.5 and 5 eV, a small sphere of it in water absorbs with its most prominent peak at 1.11 eV, where its cross-section for each volume is 8.9 μm² per μm³ and ε is −4.0 + 11i for the polarisation that absorbs most. By 5 eV that cross-section has risen further, to 46. The sphere's plasmon needs ε₁ near −3.5 and a small ε₂.", "From 1.42 eV to 2.14 eV, ε₁ is negative for one polarisation and positive for another, and that is the widest of several such stretches. But to count as hyperbolic it has to be larger in size than ε₂ in both, and no such range is 0.05 eV wide. Within that stretch it comes nearest at 1.72 eV, where ε is 2.6 + 22i across c and −2.5 + 22i along c.", "The remaining notes are on the crystal's structure and ground state.", "Learned potentials relaxed some other structures of this formula and put them higher, and DFT didn't calculate them, so one may still be lower."]}, "run_times": {"this_property": ["r²SCAN single point with independent-particle optics (4 atoms, 810 k-points, 43 empty bands, k·p interpolation between the k-points): 8.7 min on 4 vCPUs (Intel Xeon)."]}}